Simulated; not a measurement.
{"formula": "MgTi4Pt5", "space_group": "P4/mmm", "property": "magnetic ground state among collinear orders", "method": {"name": "r²SCAN", "program": "dft", "known_error": "On metals with no moment on V to Ni or in an f shell in our tests, it told rightly whether a magnet has a net moment or is an antiferromagnet in 4 of 7, gave moments to 7 of 18 that have no magnetic order, and made weak magnets' moments several times too large. Its competing phases and elements may have used any of our builds. Put on one zero, their energies agreed within 0.13 meV per atom in nine of ten, but about one magnetic run in fifty ended in another state."}, "notes": ["The moments are spins alone, and a site's is that within a sphere whose radius is about 0.4 of its atom's shortest bond.", "A label such as Ti1 counts that element's sites, in the structure's order.", "The values with spin–orbit coupling rest on a further run, with no atom moved and the spins started along c. All the others leave it out.", "r²SCAN can give a metal moments that are too large, or that the real one lacks, and can choose the wrong order."], "caution": "Some of these results are doubtful; see the notes after them.", "values": {"magnetic_order": "antiferromagnetic", "kind_of_order_is_decided_in_this_method": false, "net_moment_μB_per_formula_unit": 0.0, "site_moments_μB": {"Ti1": [0.59, -0.59], "Ti2": [0.62, -0.62]}, "with_spin_orbit": {"sizes_of_spin_moments_μB": {"Ti": 0.61}}, "without_it_on_the_same_k_points": {"sizes_of_spin_moments_μB": {"Ti": 0.61}}, "list_of_orders": [{"order": "the ground state's order (spins opposed in all of the Ti1–Ti2 pairs at 3.86 Å, all of the Ti2–Ti2 pairs at 3.86 Å and none of the Ti1–Ti1 pairs at 7.53 Å)", "energy_meV_per_magnetic_atom": -10.0}, {"order": "spins opposed in all of the Ti1–Ti2 pairs at 3.86 Å, all of the Ti2–Ti2 pairs at 3.86 Å and all of the Ti1–Ti1 pairs at 7.53 Å", "energy_meV_per_magnetic_atom": -8.1}, {"order": "spins opposed in all of the Ti1–Ti2 pairs at 3.86 Å, none of the Ti2–Ti2 pairs at 3.86 Å and all of the Ti1–Ti1 pairs at 7.53 Å", "energy_meV_per_magnetic_atom": -7.3}, {"order": "parallel spins", "energy_meV_per_magnetic_atom": 0}]}, "structure": {"cell": {"a": 2.844, "c": 19.038}, "sites": [["Mg", "1a", 0, 0, 0], ["Ti", "2g", 0, 0, 0.1971], ["Ti", "2g", 0, 0, 0.399], ["Pt", "1d", 0.5, 0.5, 0.5], ["Pt", "2h", 0.5, 0.5, 0.1004], ["Pt", "2h", 0.5, 0.5, 0.2983]], "relaxed_in": "r²SCAN", "starting_structure": "a calculated one from the Alexandria database"}, "ground_state": {"method": "r²SCAN", "program": "dft", "energy_above_hull_meV_per_atom": 14}, "notes_on_the_results": {"notes": ["By their coarse meshes of k-points, the list's energies can be several meV off.", "The magnetic order is undecided, since the lowest states are too close to rank with confidence. One of them has a net moment of 1.4 μB per formula unit, and the values are for another. Spins are parallel out to 2.84 Å, and opposed in all of the Ti1–Ti2 pairs at 3.84 Å and in all of the Ti2–Ti2 pairs at 3.85 Å.", "This is the lowest state found from 27 collinear starts. The list's distances and energies, per Ti, are from rougher runs with fewer k-points, on the structure relaxed from parallel spins. With the two compared states relaxed and with the full k-points, this state lies 7.7 meV per Ti below parallel spins. The list leaves out further states, from −5.3 up."]}}